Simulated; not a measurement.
{"formula": "Ba4FeNbO8", "space_group": "P2_1/c", "property": "Bader charges", "method": {"name": "r²SCAN+U (U = 2.5 eV on Fe), with Bader's analysis of the density", "program": "our DFT code", "known_error": "In our tests on over 100 crystals, our DFT code's and VASP's mean charges of an element differed by 0.01 e in the median, and by about 0.3 e at most, in perchlorates, where our DFT code's match a calculation with all the electrons."}, "notes": ["Sites are numbered by element in the order of the structure's list, and are given only where an element's atoms differ by 0.05 e or more.", "A Bader charge is not an oxidation state: in a salt it's usually smaller, and in an alloy it also counts how the atoms share the space.", "Our own script averages the atoms' charges, and gives any maximum of the density on a bond between two like atoms of a non-metal or metalloid to those atoms.", "The remaining notes are on the crystal's structure and ground state.", "In our tests on oxides, the gap in r²SCAN with a U missed measured ones by 0.5 eV on average, and was about as often too wide as too narrow.", "r²SCAN+U can choose the wrong magnetic order, or give one to a crystal that really has none."], "caution": "The crystal's structure or ground state is in some doubt; see the notes after the results.", "values": {"mean_charges_e": {"Ba": 1.57, "Fe": 1.7, "Nb": 2.79, "O": -1.35}, "charges_of_unlike_sites_e": {"Ba1": 1.56, "Ba2": 1.55, "Ba3": 1.6, "Ba4": 1.56, "O1": -1.37, "O2": -1.37, "O3": -1.38, "O4": -1.37, "O5": -1.32, "O6": -1.29, "O7": -1.3, "O8": -1.36}, "mean_basin_volumes_Å3": {"Ba": 23.7, "Fe": 10.1, "Nb": 9.0, "O": 15.3}}, "structure": {"cell": {"a": 7.55, "b": 6.005, "c": 21.041, "beta": 98.07}, "sites": [["Ba", "4e", 0.0135, 0.2446, 0.3618], ["Ba", "4e", 0.2016, 0.2282, 0.0478], ["Ba", "4e", 0.3511, 0.7266, 0.2879], ["Ba", "4e", 0.4663, 0.7393, 0.0982], ["Fe", "4e", 0.2359, 0.7197, 0.9404], ["Nb", "4e", 0.1564, 0.2387, 0.2122], ["O", "4e", -0.0005, 0.4973, 0.7513], ["O", "4e", 0.0493, 0.7332, 0.3678], ["O", "4e", 0.1563, 0.6987, 0.5185], ["O", "4e", 0.2626, 0.0895, 0.4452], ["O", "4e", 0.2768, 0.0291, 0.6707], ["O", "4e", 0.2838, 0.007, 0.1773], ["O", "4e", 0.3111, 0.2421, 0.7922], ["O", "4e", 0.4436, 0.6591, 0.4169]], "relaxed_in": "r²SCAN+U (U = 2.5 eV on Fe)", "starting_structure": "a calculated one from the Materials Project"}, "ground_state": {"method": "r²SCAN+U", "program": "our DFT code", "energy_above_hull_meV_per_atom": 0, "magnetic_order": "ferrimagnetic", "kind_of_order_is_decided_in_this_method": false}, "notes_on_the_results": {"notes": ["The remaining notes are on the crystal's structure and ground state.", "The magnetic order is undecided, since the lowest states are too close to rank with confidence.", "The gap depends on the order: in r²SCAN+U and on the same k-points, another state, with opposed spins and no net moment, has a gap that is 0.11 eV wider."]}, "run_times": {"this_property": ["Our DFT code, r²SCAN+U single point with Bader charges (56 atoms, 48 k-points, spin-polarised): 11 min on 16 vCPUs (AMD EPYC)."]}}